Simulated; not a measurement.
{"formula": "Ca2SnSe4", "space_group": "Pnma", "property": "Mössbauer parameters", "of": {"nucleus": "119Sn"}, "method": {"name": "r²SCAN+rVV10", "program": "dft", "known_error": "In our tests its isomer shifts missed 27 measured ones by 0.12 mm/s on average, and its splittings were typically a quarter off, and too large for tin(II)."}, "notes": ["The parameters are for atoms at rest. Velocities are for the γ ray of 23.87 keV. The splitting has the sign of eQVzz, for the excited level's tabulated quadrupole moment Q of −132 mb (Stone, IAEA, INDC(NDS)-0833, 2021).", "The isomer shift is against CaSnO₃ or SnO₂, from the density at the nucleus by a straight line that is fitted to the measured shifts of 27 sites. How well it ranks similar crystals hasn't been tested.", "Spin–orbit coupling is left out, which can move the gradients at and beside Sn. In our tests it moved some heavy elements' by next to nothing, and Bi's in Bi₂Se₃ by over half.", "The remaining notes are on the crystal's structure and ground state.", "The gap in r²SCAN+rVV10 is typically 20 to 30% too narrow, by our tests.", "With spin–orbit coupling a gap in r²SCAN+rVV10 is usually too narrow, so it needn't be nearer the real one than the gap without."], "caution": "The crystal's structure or ground state is in some doubt; see the notes after the results.", "structure": {"cell": {"a": 14.447, "b": 8.51, "c": 6.826}, "sites": [["Ca", "4a", 0, 0, 0], ["Ca", "4c", 0.2292, 0.25, 0.4889], ["Sn", "4c", 0.4084, 0.25, 0.9095], ["Se", "4c", 0.0688, 0.25, 0.7446], ["Se", "4c", 0.4072, 0.25, 0.2755], ["Se", "8d", 0.1709, 0.519, 0.2432]], "relaxed_in": "r²SCAN+rVV10", "starting_structure": "a guess, made by putting other elements into another crystal's structure, and relaxing or resizing it with learned potentials"}, "values": {"sites": {"Sn": {"isomer_shift_mm_per_s": 1.49, "quadrupole_splitting_mm_per_s": 0.23, "Vzz_1e21_V_per_m2": -2.75, "asymmetry": 0.32, "Vzz_axis": "towards a neighbouring Se"}}}, "ground_state": {"method": "r²SCAN+rVV10", "program": "dft", "energy_above_hull_meV_per_atom": 37, "magnetic_order": "none"}, "notes_on_the_results": {"notes": ["By Löwdin's projections, Sn's valence shell holds 1.22 s and 2.04 p electrons, of which the p orbital along the axis of Vzz holds 0.69 electrons, and the two across it 0.68 each on average. These counts move charge from anions to cations, so they compare only between sites with like neighbours, and to about 0.03 electron. In our tests an imbalance of under 0.2 electron followed the gradient poorly. In a few test crystals an s electron was worth about +3.6 mm/s of shift, and a p electron −0.4.", "The remaining notes are on the crystal's structure and ground state.", "The ground state's band edges weren't searched for again with spin–orbit coupling, so its gap with that may be too wide."]}, "run_times": {"this_property": ["r²SCAN+rVV10 single point with electric field gradients (28 atoms, 48 k-points): 29 s on 16 vCPUs (AMD EPYC).", "r²SCAN+rVV10 single point (28 atoms, 48 k-points): 38 s on 16 vCPUs (AMD EPYC).", "Together these used 18 vCPU-minutes."]}}